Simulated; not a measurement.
{"formula": "BaCuAgGe2", "space_group": "I-4m2", "property": "electric field gradients and quadrupole couplings", "method": {"name": "r²SCAN", "program": "dft", "known_error": "In our tests on 74 crystals, 83 quadrupole couplings of various elements lay typically 10% from the measured ones, and within 25% four times in five, though small ones can be far off."}, "caution": "Some of these results are doubtful; see the notes after them.", "values": {"sites": null}, "structure": {"cell": {"a": 4.529, "c": 10.507}, "sites": [["Ba", "2a", 0, 0, 0], ["Cu", "2c", 0, 0.5, 0.25], ["Ag", "2d", 0, 0.5, 0.75], ["Ge", "4e", 0, 0, 0.3761]], "relaxed_in": "r²SCAN", "starting_structure": "a calculated one from the Alexandria database"}, "ground_state": {"method": "r²SCAN", "program": "dft", "energy_above_hull_meV_per_atom": 64, "magnetic_order": "none"}, "notes_on_the_results": {"notes": ["The gradients are for atoms at rest. Vzz is the tensor's principal value of largest size, in 10²¹ V/m², and η its asymmetry. C_Q is the size of eQVzz/h, for ⁶³Cu, which has spin 3/2 and Q = −220 mb (Stone, IAEA, INDC(NDS)-0833, 2021). None is given as a value, since a gradient at Cu didn't settle.", "The gradient at Cu didn't settle, since its Vzz of about +0.17 changes by 0.05 on a coarser mesh of k-points.", "Vzz at other sites: Ba +2.69, Ag +0.65, Ge +6.57.", "At another element's site that isn't called unsure, a coarser mesh of k-points may change the gradient by up to a quarter, or by 0.04 × 10²¹ V/m² where it is small."]}, "run_times": {"this_property": ["r²SCAN single point with electric field gradients, 2 runs (5 atoms): 26 s (1,728 k-points) and 56 s (3,888 k-points) on 4 vCPUs (AMD EPYC)."]}}